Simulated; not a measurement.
{"conductor": "PtSi (MnP type)", "space_group": "Pnma (62)", "shape": "a free-standing (100) film with both faces ending in Si that, as cut, lies 0.96 Å above the next layer, of Pt", "atoms_in_the_bare_cut's_repeat": "Pt4Si4", "nominal_thickness_nm_at_r²SCAN's_lattice": 0.56, "series": ["The (100) films of PtSi (MnP type) with both faces ending in Si that, as cut, lies 0.96 Å above the next layer, of Pt"], "about": "The ballistic conductance counts the channels that are open along the current, with the atoms at rest. It's the most that this perfect periodic structure could pass, with ideal contacts, and isn't a resistivity: a real line conducts far less once it's longer than a mean free path, and roughness can scatter its surface's states most.", "method": "Plane-wave PAW DFT in VASP, in r²SCAN, PBEsol, RPBE and PBEsol+SOC, at 450 eV, with the datasets Si and Pt, about 15 Å of vacuum and no dipole correction. The structure is r²SCAN's, and in PBEsol and RPBE it's scaled evenly to that method's own bulk volume, without being relaxed again. PBEsol+SOC adds spin–orbit coupling to PBEsol's converged potential, without further self-consistency. The self-consistent run, which gives the work function, has a Gaussian smearing of 0.06 eV, and k-points that span 60 Å or more. In its fixed potential we took the bands and their slopes at 800 k-points in r²SCAN, on a mesh that is 3 times as fine near the Fermi level. Our own script then continued each level linearly across its cell of that mesh, found the chemical potential at 300 K, and averaged the number of open channels over the electrons' energies. The bulk's values are calculated likewise, along the same direction. The nominal thickness is that of a layer that holds the conductor's atoms at the bulk's mean volume for an atom. The excess energy is at 0 K, over as much of the bulk crystal as its atoms make. 1 fΩ m² is 10⁻¹⁵ Ω m², and one quantum is 77.5 µS.", "structure_found_by": "It's a flat cut through the crystal. It keeps r²SCAN's bulk lattice along its plane, in the shortest repeat. PBEsol relaxed all its atoms, both as cut and from a shaken start with no symmetry. The shaken one ended no lower, to within 5 meV, so r²SCAN then relaxed the other. Longer repeats and other packings weren't searched, so it needn't be the lowest form, and a real film might reconstruct or break up. r²SCAN's relaxation has 0.1 eV of smearing, and k-points that span 40 Å or more. With those it also tried a start with parallel moments and one with mixed signs. No moment of 0.1 μB stayed that lowers the cell by 3 meV, so the final runs start with no spin.", "tests": "Our sums gave free electrons' exact conductance within 1% in one, two and three dimensions, but they can miscount at a node or a small gap, usually upwards, unless the mesh there is very fine. Several metals' bulk conductances are within about 1% of those that a second code, our DFT code, gave by another method, and CoSi's and CuAl2's within 3%. A finer mesh moved most tested bulks' by at most about 1%. In seven films, of Cu, Ru, Mo, NiAl, MoP, CoSi and NbAs, a cutoff of 600 eV, 5 Å more vacuum, denser k-points or a finer mesh for the bands moved r²SCAN's conductance by at most 1.1%, its excess energy by 0.4% and its work function by 0.03 eV (0.7%). ", "lab_check": "The conductance hasn't been checked against measurements. The work functions missed our check, on 24 clean faces of ten elements, in films of 1.5 nm or more, against Derry, Kern and Worth's recommended values (as arXiv:1902.07811 quotes them). On average r²SCAN's were 0.28 eV (5.9%) off, PBEsol's 0.20 eV (4.2%) and RPBE's 0.41 eV (8.7%), mostly too low, where our mark was 5%. Their changes between faces were 38 to 43% off, against a mark of 35%, though about 89% had the right sign.", "results": {"r²SCAN": {"ballistic_conductance_along": {"[010]": {"in_quanta_of_2e2_over_h_per_nm_of_width": 5.78, "per_area_of_the_cross_section_per_fOhm_m2": 0.798, "the_bulk's_per_fOhm_m2": 0.429, "over_the_bulk's": 1.86, "quanta_with_the_chemical_potential_shifted_by_eV": {"-0.2": 5.89, "-0.1": 6.11, "+0.1": 4.67, "+0.2": 4.24}, "conductivity_over_the_bulk's_if_all_states_had_one_lifetime": 1.46}, "[001]": {"in_quanta_of_2e2_over_h_per_nm_of_width": 5.04, "per_area_of_the_cross_section_per_fOhm_m2": 0.695, "the_bulk's_per_fOhm_m2": 0.391, "over_the_bulk's": 1.78, "quanta_with_the_chemical_potential_shifted_by_eV": {"-0.2": 6.54, "-0.1": 6.51, "+0.1": 3.32, "+0.2": 2.64}, "conductivity_over_the_bulk's_if_all_states_had_one_lifetime": 1.26}}, "density_of_states_at_the_chemical_potential_per_eV_and_atom_of_the_conductor": 0.608, "the_bulk's_density_of_states": 0.222, "work_function_eV": 5.18, "excess_energy_eV_per_atom": 0.535, "excess_energy_per_nominal_surface_J_m2": 1.59}, "PBEsol": {"lengths_scaled_by": 0.9954, "ballistic_conductance_along": {"[010]": {"in_quanta_of_2e2_over_h_per_nm_of_width": 5.84, "per_area_of_the_cross_section_per_fOhm_m2": 0.809, "the_bulk's_per_fOhm_m2": 0.434, "over_the_bulk's": 1.86, "quanta_with_the_chemical_potential_shifted_by_eV": {"-0.2": 6.02, "-0.1": 6.18, "+0.1": 4.74, "+0.2": 4.28}, "conductivity_over_the_bulk's_if_all_states_had_one_lifetime": 1.51}, "[001]": {"in_quanta_of_2e2_over_h_per_nm_of_width": 5.18, "per_area_of_the_cross_section_per_fOhm_m2": 0.718, "the_bulk's_per_fOhm_m2": 0.398, "over_the_bulk's": 1.8, "quanta_with_the_chemical_potential_shifted_by_eV": {"-0.2": 6.48, "-0.1": 6.63, "+0.1": 3.36, "+0.2": 2.65}, "conductivity_over_the_bulk's_if_all_states_had_one_lifetime": 1.34}}, "density_of_states_at_the_chemical_potential_per_eV_and_atom_of_the_conductor": 0.605, "the_bulk's_density_of_states": 0.233, "work_function_eV": 5.14, "excess_energy_eV_per_atom": 0.579, "excess_energy_per_nominal_surface_J_m2": 1.74}, "RPBE": {"lengths_scaled_by": 1.0107, "ballistic_conductance_along": {"[010]": {"in_quanta_of_2e2_over_h_per_nm_of_width": 5.77, "per_area_of_the_cross_section_per_fOhm_m2": 0.788, "the_bulk's_per_fOhm_m2": 0.425, "over_the_bulk's": 1.85, "quanta_with_the_chemical_potential_shifted_by_eV": {"-0.2": 5.93, "-0.1": 6.27, "+0.1": 4.62, "+0.2": 4.3}, "conductivity_over_the_bulk's_if_all_states_had_one_lifetime": 1.47}, "[001]": {"in_quanta_of_2e2_over_h_per_nm_of_width": 4.96, "per_area_of_the_cross_section_per_fOhm_m2": 0.677, "the_bulk's_per_fOhm_m2": 0.384, "over_the_bulk's": 1.76, "quanta_with_the_chemical_potential_shifted_by_eV": {"-0.2": 6.47, "-0.1": 6.47, "+0.1": 3.37, "+0.2": 2.8}, "conductivity_over_the_bulk's_if_all_states_had_one_lifetime": 1.34}}, "density_of_states_at_the_chemical_potential_per_eV_and_atom_of_the_conductor": 0.665, "the_bulk's_density_of_states": 0.243, "work_function_eV": 4.98, "excess_energy_eV_per_atom": 0.427, "excess_energy_per_nominal_surface_J_m2": 1.24}, "PBEsol+SOC": {"lengths_scaled_by": 0.9954, "ballistic_conductance_along": {"[010]": {"in_quanta_of_2e2_over_h_per_nm_of_width": 5.03, "per_area_of_the_cross_section_per_fOhm_m2": 0.697, "the_bulk's_per_fOhm_m2": 0.407, "over_the_bulk's": 1.72, "quanta_with_the_chemical_potential_shifted_by_eV": {"-0.2": 4.58, "-0.1": 4.59, "+0.1": 4.71, "+0.2": 4.15}, "conductivity_over_the_bulk's_if_all_states_had_one_lifetime": 1.39}, "[001]": {"in_quanta_of_2e2_over_h_per_nm_of_width": 3.34, "per_area_of_the_cross_section_per_fOhm_m2": 0.463, "the_bulk's_per_fOhm_m2": 0.39, "over_the_bulk's": 1.19, "quanta_with_the_chemical_potential_shifted_by_eV": {"-0.2": 4.73, "-0.1": 3.79, "+0.1": 2.81, "+0.2": 2.19}, "conductivity_over_the_bulk's_if_all_states_had_one_lifetime": 0.658}}, "density_of_states_at_the_chemical_potential_per_eV_and_atom_of_the_conductor": 0.589, "the_bulk's_density_of_states": 0.242}}, "agreement_on_the_conductance_per_area": {"[010]": {"range_across_methods_as_percent_of_their_mean": 14, "it_is": "above the bulk's in every method"}, "[001]": {"range_across_methods_as_percent_of_their_mean": 40, "it_is": "above the bulk's in every method"}}, "inside_the_film": {"about": "In r²SCAN. The shares of the conductance along [010] weigh each state by its projections on the atoms' spheres, which favour d orbitals.", "layers": 8, "spacings_of_the_top_layers_in_the_bulk_and_here_A": [[0.96, 0.762], [0.076, 0.188], [0.96, 0.906]], "percent_of_the_conductance_by_layer_from_the_top": [["Si", 8.3], ["Pt", 17.9], ["Pt", 18.2], ["Si", 5.6], ["Si", 5.6], ["Pt", 18.2], ["Pt", 17.9], ["Si", 8.3]]}, "structure_in_r²SCAN": {"repeat_A": [[3.6133, 0.0, 0.0], [0.0, 5.953, 0.0]], "currents'_directions": {"[010]": [1.0, 0.0, 0.0], "[001]": [0.0, 1.0, 0.0]}, "atoms_A": [["Si", 2.71, 6.424, 7.616], ["Pt", 0.903, 7.716, 8.378], ["Pt", 2.71, 4.209, 8.567], ["Si", 0.903, 5.463, 9.473], ["Si", 2.71, 8.44, 10.327], ["Pt", 0.903, 7.185, 11.233], ["Pt", 2.71, 4.74, 11.422], ["Si", 0.903, 3.447, 12.184]]}, "run_times": ["r²SCAN relaxation of a bulk crystal, in VASP, 2 runs (8 atoms): 146 to 396 s each on 16 vCPUs (AMD EPYC).", "r²SCAN bands of a bulk crystal, in VASP (8 atoms): 696 s on 32 vCPUs (AMD EPYC).", "PBEsol relaxation of a bulk crystal, in VASP, 2 runs (8 atoms): 35 to 185 s each on 16 vCPUs (Intel Xeon).", "PBEsol bands of a bulk crystal, in VASP (8 atoms): 383 s on 32 vCPUs (Intel Xeon).", "RPBE relaxation of a bulk crystal, in VASP, 2 runs (8 atoms): 37 to 181 s each on 16 vCPUs (AMD EPYC, Intel Xeon).", "RPBE bands of a bulk crystal, in VASP (8 atoms): 431 s on 32 vCPUs (AMD EPYC).", "PBEsol bands with spin–orbit coupling of a bulk crystal, in VASP (8 atoms): 1,578 s on 32 vCPUs (AMD EPYC).", "PBEsol relaxation of a film, in VASP, 2 runs (8 atoms): 88 to 228 s each on 16 vCPUs (AMD EPYC).", "r²SCAN relaxation of a film, in VASP (8 atoms): 326 s on 16 vCPUs (AMD EPYC).", "r²SCAN single point of a film, in VASP, 2 runs (8 atoms): 354 to 448 s each on 16 vCPUs (Intel Xeon).", "r²SCAN bands of a film, in VASP (8 atoms): 8,247 s on 16 vCPUs (Intel Xeon).", "r²SCAN single point of a bulk crystal, in VASP (8 atoms): 348 s on 16 vCPUs (Intel Xeon).", "PBEsol bands of a film, in VASP (8 atoms): 1,431 s on 16 vCPUs (AMD EPYC).", "PBEsol single point of a bulk crystal, in VASP (8 atoms): 155 s on 16 vCPUs (AMD EPYC).", "RPBE bands of a film, in VASP (8 atoms): 936 s on 16 vCPUs (AMD EPYC).", "RPBE single point of a bulk crystal, in VASP (8 atoms): 180 s on 16 vCPUs (Intel Xeon).", "PBEsol bands with spin–orbit coupling of a film, in VASP (8 atoms): 8,500 s on 16 vCPUs (AMD EPYC)."]}